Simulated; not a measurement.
{"formula": "C17H11BrN2", "space_group": "P-1", "property": "electric field gradients and quadrupole couplings", "method": {"name": "r²SCAN+rVV10", "program": "dft", "known_error": "In our tests on 74 crystals, 83 quadrupole couplings of various elements lay typically 10% from the measured ones, and within 25% four times in five, though small ones can be far off."}, "notes": ["The gradients are for atoms at rest. Vzz is the tensor's principal value of largest size. A coupling is the size of eQVzz/h, for the isotope's tabulated quadrupole moment Q (Stone, IAEA, INDC(NDS)-0833, 2021). A site's number counts its element's sites in the structure's order.", "Our tests had no ²H, and no ¹⁴N in a molecule. Where water or a CH₃, NH₃ or NH₄ group turns, a measured coupling is an average, and can be far smaller."], "caution": "Some of these results are doubtful; see the notes after them.", "values": {"sites": {"C1": {"Vzz_1e21_V_per_m2": -2.36, "asymmetry": 0.66}, "C2": {"Vzz_1e21_V_per_m2": -1.75, "asymmetry": 0.35}, "C3": {"Vzz_1e21_V_per_m2": 3.13, "asymmetry": 0.17}, "C4": {"Vzz_1e21_V_per_m2": 3.13, "asymmetry": 0.17}, "C5": {"Vzz_1e21_V_per_m2": 2.69, "asymmetry": 0.39}, "C6": {"Vzz_1e21_V_per_m2": 2.68, "asymmetry": 0.43}, "C7": {"Vzz_1e21_V_per_m2": 2.58, "asymmetry": 0.19}, "C8": {"Vzz_1e21_V_per_m2": 2.28, "asymmetry": 0.32}, "C9": {"Vzz_1e21_V_per_m2": -2.5, "asymmetry": 0.84}, "C10": {"Vzz_1e21_V_per_m2": -3.03, "asymmetry": 0.65}, "C11": {"Vzz_1e21_V_per_m2": 2.56, "asymmetry": 0.19}, "C12": {"Vzz_1e21_V_per_m2": 2.28, "asymmetry": 0.33}, "C13": {"Vzz_1e21_V_per_m2": 2.6, "asymmetry": 0.4}, "C14": {"Vzz_1e21_V_per_m2": -2.28, "asymmetry": 0.31}, "C15": {"Vzz_1e21_V_per_m2": 2.85, "asymmetry": 0.39}, "C16": {"Vzz_1e21_V_per_m2": 3.08, "asymmetry": 0.17}, "C17": {"Vzz_1e21_V_per_m2": 3.12, "asymmetry": 0.18}, "H1": {"Vzz_1e21_V_per_m2": 2.98, "asymmetry": 0.08, "isotope": "2H", "quadrupole_coupling_size_MHz": 0.206, "highest_NQR_line_MHz": 0.158}, "H2": {"Vzz_1e21_V_per_m2": 3.07, "asymmetry": 0.09, "isotope": "2H", "quadrupole_coupling_size_MHz": 0.212, "highest_NQR_line_MHz": 0.164}, "H3": {"Vzz_1e21_V_per_m2": 2.87, "asymmetry": 0.06, "isotope": "2H", "quadrupole_coupling_size_MHz": 0.199, "highest_NQR_line_MHz": 0.152}, "H4": {"Vzz_1e21_V_per_m2": 2.84, "asymmetry": 0.07, "isotope": "2H", "quadrupole_coupling_size_MHz": 0.196, "highest_NQR_line_MHz": 0.151}, "H5": {"Vzz_1e21_V_per_m2": 2.89, "asymmetry": 0.07, "isotope": "2H", "quadrupole_coupling_size_MHz": 0.2, "highest_NQR_line_MHz": 0.153}, "H6": {"Vzz_1e21_V_per_m2": 2.91, "asymmetry": 0.07, "isotope": "2H", "quadrupole_coupling_size_MHz": 0.201, "highest_NQR_line_MHz": 0.155}, "H7": {"Vzz_1e21_V_per_m2": 2.87, "asymmetry": 0.07, "isotope": "2H", "quadrupole_coupling_size_MHz": 0.199, "highest_NQR_line_MHz": 0.152}, "H8": {"Vzz_1e21_V_per_m2": 2.87, "asymmetry": 0.06, "isotope": "2H", "quadrupole_coupling_size_MHz": 0.198, "highest_NQR_line_MHz": 0.152}, "H9": {"Vzz_1e21_V_per_m2": 2.87, "asymmetry": 0.07, "isotope": "2H", "quadrupole_coupling_size_MHz": 0.198, "highest_NQR_line_MHz": 0.152}, "H10": {"Vzz_1e21_V_per_m2": 2.88, "asymmetry": 0.06, "isotope": "2H", "quadrupole_coupling_size_MHz": 0.199, "highest_NQR_line_MHz": 0.152}, "H11": {"Vzz_1e21_V_per_m2": 2.8, "asymmetry": 0.1, "isotope": "2H", "quadrupole_coupling_size_MHz": 0.193, "highest_NQR_line_MHz": 0.15}, "N1": {"Vzz_1e21_V_per_m2": -5.74, "asymmetry": 0.19, "isotope": "14N", "quadrupole_coupling_size_MHz": 2.84, "highest_NQR_line_MHz": 2.26}, "N2": {"Vzz_1e21_V_per_m2": -7.69, "asymmetry": 0.03, "isotope": "14N", "quadrupole_coupling_size_MHz": 3.8, "highest_NQR_line_MHz": 2.88}, "Br": {"Vzz_1e21_V_per_m2": 74.7, "asymmetry": 0.13, "Vzz_axis": "towards a neighbouring C", "isotope": "79Br", "quadrupole_coupling_size_MHz": 558, "highest_NQR_line_MHz": 280}}}, "structure": {"cell": {"a": 8.014, "b": 8.763, "c": 9.49, "alpha": 75.79, "beta": 81.91, "gamma": 76.67}, "sites": [["C", "2i", 0.0599, 0.2659, 0.4458], ["C", "2i", 0.0896, 0.1354, 0.5597], ["C", "2i", 0.1507, 0.2055, 0.9601], ["C", "2i", 0.1754, 0.3239, 0.8322], ["C", "2i", 0.175, 0.2268, 0.0931], ["C", "2i", 0.2203, 0.4623, 0.8405], ["C", "2i", 0.2224, 0.369, 0.1062], ["C", "2i", 0.243, 0.492, 0.9764], ["C", "2i", 0.2471, 0.3945, 0.241], ["C", "2i", 0.2834, 0.6343, 0.9909], ["C", "2i", 0.2937, 0.5344, 0.2539], ["C", "2i", 0.3128, 0.659, 0.1248], ["C", "2i", 0.3202, 0.5594, 0.3907], ["C", "2i", 0.3355, 0.1532, 0.441], ["C", "2i", 0.3609, 0.7998, 0.1406], ["C", "2i", 0.3646, 0.6975, 0.4009], ["C", "2i", 0.387, 0.8182, 0.2742], ["H", "2i", -0.0029, 0.0883, 0.6434], ["H", "2i", 0.0544, 0.6491, 0.589], ["H", "2i", 0.1136, 0.0968, 0.9518], ["H", "2i", 0.1594, 0.3032, 0.7273], ["H", "2i", 0.1569, 0.1356, 0.191], ["H", "2i", 0.2424, 0.552, 0.7427], ["H", "2i", 0.3052, 0.4659, 0.4876], ["H", "2i", 0.3824, 0.7156, 0.5064], ["H", "2i", 0.3798, 0.8921, 0.044], ["H", "2i", 0.4276, 0.9249, 0.2831], ["H", "2i", 0.4708, 0.132, 0.404], ["N", "2i", 0.218, 0.2763, 0.37], ["N", "2i", 0.2617, 0.0661, 0.5558], ["Br", "2i", 0.2901, 0.8041, 0.8221]], "relaxed_in": "r²SCAN+rVV10", "starting_structure": "a measured one from the Crystallography Open Database"}, "ground_state": {"method": "r²SCAN+rVV10", "program": "dft", "energy_above_hull_meV_per_atom": 252, "magnetic_order": "none"}, "notes_on_the_results": {"notes": ["By Löwdin's projections, Br's p orbital along the axis of Vzz holds 1.18 electrons, and the two across it 1.93 each on average. These counts move charge from anions to cations, so they compare only between sites with like neighbours, and to about 0.03 electron. In our tests such counts followed large changes of a gradient, but not always those of about 10%.", "Where the asymmetry is near 1, Vzz's sign and axis say little.", "The remaining notes are on the crystal's structure and ground state.", "In our tests on crystals of molecules, so narrow a gap in r²SCAN+rVV10 was typically 25 to 40% narrower than HSE06's, which may itself be too narrow."]}, "run_times": {"this_property": ["r²SCAN+rVV10 single point with electric field gradients (62 atoms, 80 k-points): 37 s on 16 vCPUs (Intel Xeon).", "r²SCAN+rVV10 single point (62 atoms, 80 k-points): 25 s on 16 vCPUs (AMD EPYC).", "Together these used 17 vCPU-minutes."]}}